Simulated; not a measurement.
{"formula": "CsLiPuTe3", "space_group": "Cmcm", "property": "magnetic ground state among collinear orders", "method": {"name": "r²SCAN+rVV10", "program": "dft", "known_error": "On compounds of Ce, Yb and the actinides in our tests, it told rightly whether a magnet has a net moment or is an antiferromagnet in 29 of 41, and gave moments to 30 of 43 that have no magnetic order."}, "notes": ["The moments are spins alone, and a site's is that within a sphere whose radius is about 0.4 of its atom's shortest bond.", "A label such as Te1 counts that element's sites, in the structure's order.", "The values with spin–orbit coupling rest on a further run, with no atom moved and the spins started along c. All the others leave it out. A small change in an actinide's spin doesn't show that the coupling matters little.", "A partly filled 5f shell has several states in r²SCAN, and a calculation can end in one that is up to 0.1 eV per atom above the lowest, with another gap and another ranking of the magnetic orders.", "The moments on plutonium are the spins alone, without the orbital moment, which opposes the spin and is usually as large or larger. The real moments on plutonium, and their order, may be quite different, or they may vanish. With five 5f electrons plutonium's real moment is about 1 μB at most, and with six it is zero, so a larger spin here doesn't mean a larger real moment.", "The ground state's band edges weren't searched for again with spin–orbit coupling, so its gap with that may be too wide. The ground state's two gaps alone don't show whether spin–orbit coupling has inverted the bands."], "caution": "Some of these results are doubtful; see the notes after them.", "structure": {"cell": {"a": 4.568, "b": 16.092, "c": 11.713}, "sites": [["Cs", "4c", 0, 0.2559, 0.25], ["Li", "4c", 0, 0.5399, 0.25], ["Pu", "4a", 0, 0, 0], ["Te", "4c", 0, 0.9453, 0.25], ["Te", "8f", 0, 0.377, 0.5455]], "relaxed_in": "r²SCAN+rVV10", "starting_structure": "a calculated one from the Open Quantum Materials Database"}, "values": {"magnetic_order": "antiferromagnetic", "kind_of_order_is_decided_in_this_method": true, "net_moment_μB_per_formula_unit": 0.0, "site_moments_μB": {"Pu": [4.51, -4.51], "Te1": [0.11, -0.11], "Te2": [0.13, -0.13]}, "with_spin_orbit": {"sizes_of_spin_moments_μB": {"Pu": 4.29}}, "without_it_on_the_same_k_points": {"sizes_of_spin_moments_μB": {"Pu": 4.51}}, "list_of_orders": [{"order": "the ground state's order (spins opposed in none of the Pu–Pu pairs at 4.57 Å, none at 5.86 Å and all at 8.36 Å)", "energy_meV_per_magnetic_atom": -2.8}, {"order": "spins opposed in none of the Pu–Pu pairs at 4.57 Å, half at 5.86 Å and all at 8.36 Å", "energy_meV_per_magnetic_atom": -0.2}, {"order": "parallel spins", "energy_meV_per_magnetic_atom": 0}, {"order": "spins opposed in none of the Pu–Pu pairs at 4.57 Å, half at 5.86 Å and none at 8.36 Å", "energy_meV_per_magnetic_atom": 2.4}, {"order": "spins opposed in all of the Pu–Pu pairs at 4.57 Å, all at 5.86 Å and half at 8.36 Å", "energy_meV_per_magnetic_atom": 16.3}]}, "ground_state": {"method": "r²SCAN+rVV10", "program": "dft", "energy_above_hull_meV_per_atom": 33}, "notes_on_the_results": {"notes": ["By their coarse meshes of k-points, the list's energies can be several meV off.", "Spins are parallel out to 7.43 Å, and opposed in all of the Pu–Pu pairs at 8.36 Å and in none at 9.14 Å. The spins form alternating (010) layers, 8.0 Å apart. The pairs that Te bridges at over 140° are Pu–Te–Pu at 5.86 Å (147°), all parallel.", "This is the lowest state found from nine collinear starts. The list's distances and energies, per Pu, are from rougher runs with fewer k-points, on the structure relaxed from parallel spins. With the full k-points, and relaxed only where that promised a gain, this state lies 2.8 meV per Pu below parallel spins. Relaxing this order promised next to no gain, so its structure is the one to which the parallel start relaxed. The list leaves out further states, from +10.2 up.", "In r²SCAN+rVV10, a gap as narrow as this crystal's is often half the real one, or less."]}}